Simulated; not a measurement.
{"material": "amorphous La₄₁Hf₄₀Al₁₉ oxide", "family": "amorphous high-κ oxides", "design": {"base": "La", "second": "Al", "second_percent": 19, "third": "Hf", "third_percent": 40, "fourth": null, "fourth_percent": 0, "nitrogen": 0}, "nominal_atomic_percent": {"Al": 7.04, "Hf": 14.81, "La": 15.19, "O": 62.96}, "method": "The learned potential PET-MAD-S 1.6 cooled 6 melts of about 99 atoms (starting temperature 4000 to 4500 K) at 88 to 99 K/ps, with its pressure corrected to DFT's, to 45% of their starting temperature, and then to 300 K in a few ps. r²SCAN+rVV10 then relaxed each glass's atoms and volume at 0 K. Springs kept the hot anions from pairing. So fast a quench leaves more disorder than a real glass has, and the composition may really crystallise or unmix. VASP then calculated the cells in r²SCAN+rVV10 at one k-point, without spin. A cell counts as relaxed if no force is over 0.15 eV/Å. A learned potential proposes how the ions follow a strain or a field, and directions in which it slides are pinned. That can leave one cell's modulus a fifth too high. The moduli are Voigt's averages, an upper bound. Neighbours are counted within 1.32 times the cation's usual distance to its three nearest anions, and their means are over the cations. The mean bond length averages each kind of bond's median. The formation energy is from the elements' crystals and molecules, whose runs had their own cutoff and k-meshes, with no correction. The electrons' responses are plain r²SCAN's. The spectrum is of independent electrons on a finer mesh, with the empty bands raised by HSE06's shift. Tauc's line is fitted where α is 30,000 to 200,000 per cm, and no gap is given where it ends well below the cells' lowest transitions. The index is at 633 nm, from ε∞ in a finite field, with that spectrum's dispersion.", "check_against_measurements": {"summary": "Against measurements on dense films and bulk glasses of oxides and oxynitrides, this method's mean error, and its root-mean-square error in a change, were: density 1% low and 5% (45 cases); Young's modulus 18% low and 21% (29 cases); index 1% high and 3% (34 cases); dielectric constant κ 3% low and 37% (76 cases); Tauc gap 13% low and 23% (31 cases, and 1 with no value). Over amorphous materials of all sorts, they were 1% high and 2% for 50 bond lengths, and 1% high and 13% for 53 coordination numbers. No formation energy or thermal conductivity was compared.", "properties": {"density": {"bar": "met", "least_change_taken_as_resolved": "12%"}, "Young's modulus": {"bar": "missed, with an error in a change of 21% (23% among films), against a bar of 11% and 64% for predicting no change", "least_change_taken_as_resolved": "26%"}, "refractive index": {"bar": "missed, with an error in a change of 4.1% among films, against a bar of 3.5% and 19% for predicting no change", "least_change_taken_as_resolved": "7%"}, "dielectric constant κ": {"bar": "missed, with an error in a change of 37% (45% among films), against a bar of 15% and 90% for predicting no change", "least_change_taken_as_resolved": "57%"}, "Tauc gap": {"bar": "missed, with an error in a change of 23%, against a bar of 9% and 39% for predicting no change", "least_change_taken_as_resolved": "26%"}, "mean bond length": {"bar": "missed, with an error in a change of 2.7% among films, against a bar of 2% and 22% for predicting no change", "least_change_taken_as_resolved": "4%"}, "mean coordination number": {"bar": "missed, with an error in a change of 13% (15% among films), against a bar of 10% and 69% for predicting no change", "least_change_taken_as_resolved": "17%"}}}, "known_limit": "In the comparison with measurements, five of nine films with much La or Zr had a calculated κ of 1.6 to 1.8 times the measured one, though two of LaLuO₃ had a third too little. So a rise in κ that comes from adding either may not be real.", "density_g_per_cm3": {"mean": 6.995, "standard_error": 0.046, "cells": 6}, "youngs_modulus_gpa": {"mean": 110.39, "standard_error": 4.412, "cells": 6}, "refractive_index": {"mean": 2.001, "standard_error": 0.003, "cells": 4}, "static_dielectric_constant": {"mean": 19.843, "standard_error": 0.574, "cells": 4}, "tauc_gap_ev": {"mean": 5.547, "standard_error": 0.031, "cells": 4}, "mean_coordination": {"mean": 6.155, "standard_error": 0.049, "cells": 6}, "mean_bond_length_angstrom": {"mean": 2.24, "standard_error": 0.005, "cells": 6}, "formation_energy_ev_per_atom": {"mean": -3.67, "standard_error": 0.009, "cells": 6}, "reuss_lower_bound_on_youngs_modulus_gpa": 103.157, "neighbours": {"Al": {"O": {"number": 4.238, "median_distance_angstrom": 1.775}}, "Hf": {"O": {"number": 6.091, "median_distance_angstrom": 2.092}}, "La": {"O": {"number": 7.111, "median_distance_angstrom": 2.493}}, "O": {"Al": {"number": 0.476, "median_distance_angstrom": 1.775}, "Hf": {"number": 1.433, "median_distance_angstrom": 2.092}, "La": {"number": 1.711, "median_distance_angstrom": 2.493}}}, "spectrum": {"note": "Near and below the gap it includes the defect states that so fast a quench leaves.", "photon_energy_ev": [4.5, 5.0, 5.5, 6.0, 6.5, 7.0, 7.5, 8.0, 8.5], "epsilon_2": [0.0, 0.0, 0.034, 0.315, 1.222, 2.79, 3.88, 4.333, 4.561]}, "notes_on_the_results": {"remarks": ["HSE06's highest filled and lowest empty levels at Γ, which may be a defect's, lie 5.17, 5.39, 5.24, 5.22 eV apart in the cells. It puts the six levels on each side of the gap 1.16 eV further apart, on average, than r²SCAN does.", "Tauc's line is fitted to the cells' mean r²SCAN spectrum of independent electrons, raised by that much, where α is 30,000 to 200,000 cm⁻¹. α first reaches 10,000 cm⁻¹ at 5.70 eV and 100,000 cm⁻¹ at 6.35 eV.", "The cells' own indices are 2.002, 1.992, 2.005, 2.006, and those cells' mean density is 7.011 g/cm³."]}, "run_times": ["melt and quench on the learned potential PET-MAD-S 1.6 (with VASP's single points, to correct its pressure), 6 runs (97 to 100 atoms): 7,228 to 10,594 s each on 4 vCPUs (AMD EPYC).", "r²SCAN+rVV10 relaxation in VASP, 6 runs (97 to 100 atoms): 462 to 8,307 s each on 16 vCPUs (AMD EPYC, Intel Xeon).", "r²SCAN response to a field in VASP, 4 runs (97 to 100 atoms): 1,168 to 3,442 s each on 16 vCPUs (AMD EPYC, Intel Xeon).", "r²SCAN+rVV10 force constants in VASP, 4 runs (97 to 100 atoms): 682 to 2,400 s each on 16 vCPUs (AMD EPYC, Intel Xeon).", "r²SCAN+rVV10 elastic constants in VASP, 6 runs (97 to 100 atoms): 1,092 to 4,280 s each on 16 vCPUs (AMD EPYC).", "HSE06 levels in VASP, 4 runs (97 to 100 atoms): 270 to 543 s each on 16 vCPUs (AMD EPYC, Intel Xeon).", "r²SCAN optical spectrum in VASP, 4 runs (97 to 100 atoms): 885 to 1,351 s each on 16 vCPUs (AMD EPYC, Intel Xeon)."]}